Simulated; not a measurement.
{"reaction": "AlMe2(nBu) → AlMe2 + nBu", "what": "Loss of nBu from butyldimethylaluminium as a radical, in the gas", "ligands": {"Me": "methyl", "nBu": "butyl"}, "about": "Each species is calculated as one uncharged molecule in vacuum, in its lowest form found, whatever its form in a real solid, liquid or vapour. Molecules are chosen to fill series, and some have never been made.", "series": ["Loss of nBu from MMe2(nBu) as a radical, in the gas", "Loss of X from AlMe2X as a radical, in the gas"], "method": {"program": "The DFT code, in Gaussian basis sets, with all electrons and scalar relativity (X2C).", "structures": "Shapes, conformers and spins were searched with the learned potential OrbMol-v2. The lowest few of each spin were then relaxed in PBE0-D3(BJ), which also gave the harmonic vibrations. That used x2c-TZVPPall on C and H, and the energies' basis on other atoms.", "energies": "Single points on those structures, each with a search for lower electronic states, in x2c-TZVPPall (quadruple zeta from K on) with added diffuse functions, and with no counterpoise correction. Open shells are unrestricted, and so is a singlet where that lowers it. Each species has the spin that is lowest in ωB97M-V, which is the main method. ωB97M(2) is a double hybrid.", "CCSD(T)": "On restricted Hartree–Fock orbitals, in x2c-TZVPPall, plus MP2's change on going to x2c-QZVPPall with added diffuse functions. Hf to Hg instead have cc-pwCVTZ-PP and cc-pwCVQZ-PP, with core potentials. The valence is correlated, with any shells just under it, and the rest is frozen. It isn't extrapolated to a complete basis.", "thermal_terms": "An ideal gas at 1 bar, of rigid rotors with PBE0-D3(BJ)'s unscaled harmonic vibrations. The entropy of modes under about 100 cm⁻¹ is damped by Grimme's formula. Only one conformer counts, so entropies and free energies of floppy molecules are rough. All the methods share these terms, and the spin–orbit shift.", "charges_and_bond_orders": "Intrinsic charges and spin populations come from the DFT code's own form of intrinsic atomic orbitals, and bond orders are Wiberg–Mayer indices in similar orbitals.", "spin_orbit_coupling": "Only degenerate radicals' first-order lowering is counted, from their PBE0 orbitals, or for a free atom from the DFT code's built-in PBE atom."}, "check_against_measurements": "This reaction counts as unchecked, as the check had too few cases like it. On 36 measured main-group bond enthalpies (nearly all to H, halogens or alkyls, and none of them to Ga or In), ωB97M-V is off by a mean of 10 kJ/mol (3.1%), and passes the marks that were set beforehand.", "check_of_the_search": "Of 139 random reactions that were searched again, with 2.5 times the effort and other random starts, 0 of 263 species and 2 of 32 saddles came out over 4 kJ/mol lower. The largest fall in a barrier was 41 kJ/mol (13%). The reaction enthalpies moved by a mean of 0.1 kJ/mol (0.04%). That leaves out 1 whose repeat hadn't ended.", "products_less_reactants": {"enthalpy_at_298_K_kJ_per_mol": {"ωB97M-V": 340.2, "PBE0-D3(BJ)": 313.8, "r²SCAN-D4": 300.8, "ωB97M(2)": 335.1, "CCSD(T)": 329.3}, "agreement": "The 5 values agree on its sign. They span 39 kJ/mol, or 12% of ωB97M-V's.", "its_parts_kJ_per_mol": {"ωB97M-V electronic energy": 352.8, "spin–orbit shift": 0.0, "PBE0-D3(BJ) zero-point energy": -16.5, "heating to 298 K": 3.9}, "PBE0-D3(BJ)_entropy_at_298_K_J_per_mol_K": 194, "ωB97M-V_Gibbs_energy_at_1_bar_kJ_per_mol": {"298 K": 282, "500 K": 242, "700 K": 203}, "D3(BJ)_dispersion's_part_of_PBE0's_value_kJ_per_mol": 14.4}, "the_broken_bond_in_PBE0-D3(BJ)": {"ligand": "nBu", "distances_Å": {"Al–C": 1.97}, "bond_order": 0.8, "relaxed_force_constant_N_per_m": 216, "ligand's_intrinsic_charge_e": -0.33, "ligand's_Bader_charge_e": -0.76, "electronic_energy_to_part_the_unrelaxed_fragments_kJ_per_mol": 369, "their_relaxation_afterwards_kJ_per_mol": {"the rest": -1, "the ligand": -43}}, "ceilings_on_the_rate": {"method": "A rough ceiling, as no path was searched: the equilibrium constant, times the rate at which the two products would rejoin if every collision of hard spheres 5 Å across did so, and at most kT/h. A barrier to rejoining, a change of spin or the need to line up makes the real rate lower, perhaps by powers of ten. It's the forward rate alone, in the high-pressure limit, so a small molecule at a reactor's pressure can be far slower, and a surface far faster. The rates aren't checked against measurements, and an error of 10 kJ/mol changes one 8-fold at 300 °C. The methods share their entropies, whose error can be tenfold too, and isn't in the spread.", "200 °C": {"log10_of_the_rate_per_s": {"ωB97M-V": -17.5, "PBE0-D3(BJ)": -14.6, "r²SCAN-D4": -13.1, "ωB97M(2)": -16.9, "CCSD(T)": -16.3}, "spread_across_methods_in_powers_of_ten": 4.4, "in_ωB97M-V": {"set_by": "the products' parting", "ΔH_kJ_per_mol": 340, "log10_of_the_prefactor_of_exp(−ΔH/RT)_per_s": 20.0}}, "300 °C": {"log10_of_the_rate_per_s": {"ωB97M-V": -10.9, "PBE0-D3(BJ)": -8.5, "r²SCAN-D4": -7.3, "ωB97M(2)": -10.5, "CCSD(T)": -9.9}, "spread_across_methods_in_powers_of_ten": 3.6, "in_ωB97M-V": {"set_by": "the products' parting", "ΔH_kJ_per_mol": 339, "log10_of_the_prefactor_of_exp(−ΔH/RT)_per_s": 20.0}}, "400 °C": {"log10_of_the_rate_per_s": {"ωB97M-V": -6.3, "PBE0-D3(BJ)": -4.3, "r²SCAN-D4": -3.3, "ωB97M(2)": -5.9, "CCSD(T)": -5.5}, "spread_across_methods_in_powers_of_ten": 3.1, "in_ωB97M-V": {"set_by": "the products' parting", "ΔH_kJ_per_mol": 338, "log10_of_the_prefactor_of_exp(−ΔH/RT)_per_s": 19.9}}}, "species": [{"species": "AlMe2(nBu)", "name": "butyldimethylaluminium", "formula": "C6H15Al", "spin": "singlet", "starts_relaxed": {"by the learned potential": 40, "by DFT, until clearly higher": 3}, "in_PBE0-D3(BJ)": {"bonds_to_the_centre": [{"ligand": "Me", "count": 2, "distances_Å": {"Al–C": 1.962}, "bond_order": 0.82, "relaxed_force_constant_N_per_m": 221, "ligand's_intrinsic_charge_e": -0.39}, {"ligand": "nBu", "count": 1, "distances_Å": {"Al–C": 1.97}, "bond_order": 0.8, "relaxed_force_constant_N_per_m": 216, "ligand's_intrinsic_charge_e": -0.33}], "angles_degrees": {"C–Al–C": [119, 121]}, "centre's_charge_e": {"intrinsic": 1.12, "Bader": 2.3}, "dipole_moment_D": 0.9, "highest_filled_level_eV": -6.96, "orbital_gap_eV": 6.67, "zero_point_energy_kJ_per_mol": 505.6, "entropy_at_298_K_J_per_mol_K": 436, "strongest_harmonic_infrared_bands_[cm⁻¹,km/mol]": [[681, 85], [722, 109], [746, 138], [1215, 70], [3053, 54]], "atoms_Å": "Al 0.000 0.000 0.000; C 1.611 -0.823 -0.760; H 1.444 -1.858 -1.071; H 2.013 -0.273 -1.614; H 2.403 -0.854 -0.002; C -1.131 -1.055 1.206; H -0.629 -1.204 2.169; H -1.333 -2.054 0.808; H -2.092 -0.579 1.418; C -1.878 0.102 -2.170; C -2.093 1.605 -2.098; C -1.800 2.196 -0.724; C -0.374 1.919 -0.241; H -2.248 -0.322 -3.105; H -0.809 -0.165 -2.155; H -2.392 -0.418 -1.355; H -3.128 1.828 -2.372; H -1.465 2.096 -2.848; H -2.519 1.780 -0.008; H -2.001 3.273 -0.758; H -0.213 2.430 0.716; H 0.346 2.365 -0.939"}}, {"species": "AlMe2", "name": "dimethylaluminium", "formula": "C2H6Al", "spin": "doublet", "⟨S²⟩_in_ωB97M-V": 0.751, "starts_relaxed": {"by the learned potential": 16, "by DFT, until clearly higher": 1}, "in_PBE0-D3(BJ)": {"bonds_to_the_centre": [{"ligand": "Me", "count": 2, "distances_Å": {"Al–C": 1.969}, "bond_order": 0.87, "relaxed_force_constant_N_per_m": 207, "ligand's_intrinsic_charge_e": -0.38}], "angles_degrees": {"C–Al–C": [118]}, "centre's_charge_e": {"intrinsic": 0.76, "Bader": 1.49}, "centre's_intrinsic_spin_population": 0.82, "dipole_moment_D": 0.43, "highest_filled_level_eV": -4.98, "orbital_gap_eV": 3.22, "zero_point_energy_kJ_per_mol": 182.5, "entropy_at_298_K_J_per_mol_K": 312, "strongest_harmonic_infrared_bands_[cm⁻¹,km/mol]": [[672, 60], [738, 74], [1185, 15], [3021, 20], [3096, 20]], "atoms_Å": "Al 0.000 0.000 0.000; C 1.318 0.238 1.444; H 0.907 0.658 2.362; H 1.767 -0.732 1.685; H 2.128 0.891 1.100; C 0.656 -0.666 -1.733; H 1.182 -1.616 -1.586; H -0.125 -0.820 -2.479; H 1.383 0.043 -2.143"}}, {"species": "nBu", "name": "butyl radical", "formula": "C4H9", "smiles": "[CH2]CCC", "spin": "doublet", "⟨S²⟩_in_ωB97M-V": 0.753}], "run_times": ["search over shapes, conformers and spins, with the learned potential OrbMol-v2, 3 runs (9 to 22 atoms): 29 to 234 s each on 4 vCPUs (AMD EPYC).", "PBE0-D3(BJ) relaxations and vibrations, in the DFT code (22 atoms): 144 s on 8 vCPUs (AMD EPYC).", "single points in four functionals, with PBE0's charges and bond orders, in the DFT code (22 atoms): 111 s on 8 vCPUs (AMD EPYC).", "PBE0-D3(BJ) relaxations and vibrations, in the DFT code, 2 runs (9 to 13 atoms): 25 to 30 s each on 4 vCPUs (AMD EPYC).", "single points in four functionals, with PBE0's charges and bond orders, in the DFT code, 2 runs (9 to 13 atoms): 35 to 47 s each on 4 vCPUs (AMD EPYC).", "CCSD(T) in a triple-zeta basis, and MP2 in a quadruple-zeta one, in the DFT code (22 atoms): 336 s on 16 vCPUs (AMD EPYC).", "CCSD(T) in a triple-zeta basis, and MP2 in a quadruple-zeta one, in the DFT code, 2 runs (9 to 13 atoms): 18 to 103 s each on 8 vCPUs (AMD EPYC).", "PBE0-D3(BJ) single points of the two unrelaxed fragments, in the DFT code (9 atoms): 9 s on 4 vCPUs (AMD EPYC)."]}